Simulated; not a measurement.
{"reaction": "[Au(H₂O)₄]³⁺ + Br⁻ ⇌ [AuBr(H₂O)₃]²⁺ + H₂O", "what": "Binding of Br⁻, to give Au(III) with 1 × bromide, at a net charge of +2", "ligand": {"name": "bromide", "as_a_neutral_molecule": "HBr", "SMILES_without_its_movable_protons,_and_with_its_donors_numbered": "[Br-:1]"}, "about": "An equilibrium in water at 25 °C and infinite dilution, of the sort that decides what wet etches, cleans and polishes dissolve and keep in solution. A complex here has one central atom, and is given in its lowest form found, with whatever number of bound waters that has. Ions and ligands are crossed to fill series, so many of these species would really precipitate, polymerise or react further, or form too slowly to be seen, and none of that is considered.", "series": ["Binding of Br⁻, to give M(III) with 1 × bromide, at a net charge of +2", "Binding of L, with a charge of −1, to give Au(III) with 1 × L, at a net charge of +2", "Binding of Br⁻, to give Au(III) with n × bromide, at a net charge of +3 − n"], "method": {"solvent": "There are two models of the water, both inside a continuum. The fuller one gives each solute 12 explicit outer waters, beyond any that are bound to its centre. The other has no outer waters. The continuum has no hydrogen bonds, and hydrates small or highly charged ions too weakly, so without outer waters a reaction that neutralises charge is often too favourable by many powers of ten.", "structures": "The learned potential OrbMol-v2, with a cheap continuum and corrections from DFT, searched the number of bound waters, the donors, the protons' places, the shape and the conformation. The lowest forms were then relaxed in B3LYP-D4 by PySCF, in C-PCM water with SMD's radii, with def2-SVP on H to F, def2-TZVP on heavier atoms (less the main groups' f functions), and diffuse functions on N, chalcogens and halogens. They were ranked by their free energy in ωB97M-V, the main method, less 8 kJ/mol for each bound water, which is our estimate of its gain from outer waters. The lowest was given outer waters, as were any close second and any likely form with one or two more bound waters, which may last only among outer ones. The lowest of those was then taken, by that method and the potential's vibrations, or by DFT's own where those were in doubt. It's used in every method. The model with no outer waters uses the form from which that cluster was begun, which needn't be its own lowest. Except under its clusters, a species is described below as it is with no outer waters.", "outer_waters": "The learned potential searched about 250 arrangements of the outer waters on that form, and B3LYP-D4 relaxed the whole of the likeliest cluster in which the solute keeps its protons and ligands. Its vibrations are from one-sided differences of DFT's forces, less the potential's estimate of their anharmonic error. A solute X has the chemical potential of X(H₂O)₁₂, less that of (H₂O)₁₂ at a twelfth of the liquid's concentration. One minimum so stands for the liquid's many arrangements. Bound waters may come off as it relaxes, which leaves more than 12 outer ones, and those further ones are subtracted at water's own chemical potential. The solute's conformation isn't searched again among the waters, so it may keep an inner hydrogen bond that they would really open. A free ligand, or an ion with only water's ligands, usually has the mean of two or three independent searches. Any CCSD(T) value with outer waters is ωB97M-V's, plus what CCSD(T) changes in the reaction without them, in which each proton is for this counted as H₃O⁺ less H₂O. There is none if a species has another form among the waters.", "free_energies": "All methods share the terms for nuclear motion: a rigid rotor with B3LYP-D4's unscaled harmonic vibrations, from differences of its forces, with Grimme's free-rotor entropy for modes under about 100 cm⁻¹. Small imaginary wavenumbers, which waters' nearly free turns often give, count as real. The terms include the spin's multiplicity and the symmetry number, which for a complex and its clusters is that of its donors on the nearest ideal polyhedron, halved if it's chiral and its ligand isn't. A linear complex has the whole molecule's, if that is larger. Other forms, conformers and orbital degeneracy aren't counted. Solutes are at 1 mol/L, and water is the pure liquid.", "energies": "Final energies are single points by PySCF, in the def2-TZVPD basis with density fitting, in SMD's continuum of water at 25 °C, with SMD18's radii for Br and I and at least 2 Å for each metal. Elements past Kr have def2's scalar-relativistic core potentials, and there is no other relativity, no spin–orbit coupling and no counterpoise correction. The second continuum is C-PCM, with 1.2 times the van der Waals radii (1.32 Å for H, and at least 2.4 Å for metals) and no surface tensions. The values in a vacuum are on the same structures. There most ions with two or more negative charges don't bind their last electrons, which only the basis holds in. CCSD(T) is a composite estimate of its basis limit in a vacuum, with ωB97M-V's solvation energy added: Hartree–Fock in quadruple zeta, MP2's correlation extrapolated from triple and quadruple zeta (both by PySCF), and Psi4's DLPNO-CCSD(T) less its local MP2 in triple zeta, with its normal cut-offs, but for a tight one on pairs and looser ones on triples. The bases are jun-cc-pV(n+d)Z for H, B to F and Al to Cl, cc-pwCVnZ for the d block, and aug-cc-pwCVnZ less its highest diffuse shell for the heavier p block, with core potentials from Cu on. The d block's outer cores and the heavier p block's d shells are correlated, and other cores are frozen. On 14 small reactions of ours, the local approximation was 0.014 eV (0.6% of their mean size) from canonical CCSD(T) on average, and at most 0.04 eV (3%), and bound every complex a little too weakly.", "water": "With outer waters, a water molecule's chemical potential is the step from (H₂O)₁₂ to (H₂O)₁₃, by the means of about 16 searches of each. Without them, it's that of one molecule in the continuum, at 55.34 mol/L.", "properties": "Charges, spins and Wiberg's bond orders are of ωB97M-V's orbitals in SMD, in intrinsic atomic orbitals that are built on the free atoms' Hartree–Fock orbitals. The frontier levels are that calculation's too, where the lowest empty one is often a diffuse state, and the dipole is about the centre of mass.", "tests": "Of 464 species that were searched again with twice the starts, 13 came out over 14 kJ/mol lower with outer waters, which is 2.5 powers of ten in a constant, and 13 as much higher. The largest fall was 25 kJ/mol. Of 925 searches of outer waters on ions that had several, 1 ended over 25 kJ/mol above their middle one, or the lower of two. Such a stray is left out, but wouldn't be noticed in a complex with a ligand, which nearly always has only one. In 189 reactions with no outer waters, ωB97M-V/def2-QZVPPD was 2.9 kJ/mol from the main method on average (4.2% of their free energies' mean size). In 189 reactions with no outer waters, ωB97M-V by Psi4 was 0.9 kJ/mol from the main method on average (1.3% of their free energies' mean size).", "runs": "The runs below include those on rival forms, whose warnings needn't apply to the forms that are used."}, "results": [{"model": "with 12 outer waters", "equation": "[Au(H₂O)₄]³⁺ + Br⁻ ⇌ [AuBr(H₂O)₃]²⁺ + H₂O", "known_error": "Against 553 binding constants that were measured, or follow from measured constants, ωB97M-V's values with 12 outer waters were 2.5 powers of ten off on average (50% of their mean size), with a mean error of +1.8. The other methods' average misses were: PBE0-D3(BJ) 3.3, r²SCAN-D4 2.9, CCSD(T) 2.5 (on 131). Between like-charged cases that differ only in the ion or the ligand, the 2741 changes were off by 67% of their measured mean size, and 92% of the 1754 of a power of ten or more had the right sign. Within one oxidation state, the 2708 changes were off by 67% of their measured mean size, and 92% of the 1736 of a power of ten or more had the right sign. The check of ωB97M-V, whose marks were 2 powers of ten, 50% and 85%, was missed. For the 270 with a ligand that we class, like this one, as binding by one donor, the mean error was +0.3, with a standard deviation of 1.9. For the 51 with this case's charges, the mean error was +0.3, with a standard deviation of 2.1. For the 9 with this ligand, the mean error was −0.7, with a standard deviation of 1.3. Too few have this ion to give an error for those.", "scatter": "Independent searches of one solute's outer waters scatter by about 6 kJ/mol, which here is a standard deviation of about 1.3 in the value.", "log₁₀ K of binding": {"ωB97M-V": 10.8, "PBE0-D3(BJ)": 11.9, "r²SCAN-D4": 9.9, "CCSD(T)": 15.5}, "agreement": "The 4 methods agree in sign, and span 5.6, or 52% of ωB97M-V's value. They share the structures and the model of the water, whose errors aren't in that spread."}, {"model": "with no outer waters", "equation": "[Au(H₂O)₄]³⁺ + Br⁻ ⇌ [AuBr(H₂O)₃]²⁺ + H₂O", "known_error": "Against 553 binding constants that were measured, or follow from measured constants, ωB97M-V's values with no outer waters were 9.3 powers of ten off on average (185% of their mean size), with a mean error of +9.3. The other methods' average misses were: PBE0-D3(BJ) 10.0, r²SCAN-D4 10.1, LC-ωPBE-D3(BJ) 10.4, CCSD(T) 9.1 (on 188). Between like-charged cases that differ only in the ion or the ligand, the 2741 changes were off by 121% of their measured mean size, and 93% of the 1754 of a power of ten or more had the right sign. Within one oxidation state, the 2708 changes were off by 120% of their measured mean size, and 93% of the 1736 of a power of ten or more had the right sign. The check of ωB97M-V, whose marks were 2 powers of ten, 50% and 85%, was missed. For the 270 with a ligand that we class, like this one, as binding by one donor, the mean error was +6.9, with a standard deviation of 5.1. For the 51 with this case's charges, the mean error was +10.5, with a standard deviation of 5.4. For the 9 with this ligand, the mean error was +8.0, with a standard deviation of 1.6. Too few have this ion to give an error for those.", "log₁₀ K of binding": {"ωB97M-V": 26.8, "PBE0-D3(BJ)": 28.2, "r²SCAN-D4": 27.5, "LC-ωPBE-D3(BJ)": 26.6, "CCSD(T)": 31.5}, "agreement": "The 5 methods agree in sign, and span 4.9, or 18% of ωB97M-V's value. They share the structures and the model of the water, whose errors aren't in that spread.", "in_another_continuum": {"ωB97M-V in C-PCM": 34.1}}], "free_energy's_parts_kJ_per_mol": {"ωB97M-V energy in a vacuum": -1485.9, "ωB97M-V SMD solvation": 1347.6, "B3LYP-D4 nuclear motion, with spin and symmetry": -14.4, "total with no outer waters": -152.8, "ωB97M-V change to the model with outer waters": 91.4, "total with 12 outer waters": -61.4}, "species": [{"species": "[Au(H₂O)₄]³⁺", "spin": "singlet", "spins_tried": ["singlet"], "coordination_number": 4, "shape": "square planar", "bonds_to_the_centre": [{"donor": "H₂O", "B3LYP-D4_lengths_Å": [2.005, 2.006, 2.009, 2.01], "ωB97M-V_bond_orders": [0.42, 0.42, 0.41, 0.41]}], "ωB97M-V_charges_e": {"Au": 1.64, "H₂O, on average": 0.34}, "most_positive_proton": {"on": "O", "ωB97M-V_charge_e": 0.486, "B3LYP-D4_bond_length_Å": 0.983}, "ωB97M-V_levels_eV": {"highest filled": -14.018, "lowest empty": -3.319}, "ωB97M-V_dipole_D": 3.9, "ωB97M-V_SMD_solvation_energy_kJ_per_mol": -2178.4, "CCSD_T1_diagnostic": 0.0157, "B3LYP-D4_zero_point_energy_kJ_per_mol": 276.8, "B3LYP-D4_symmetric_stretch_of_the_bonds_to_the_centre_cm⁻¹": 516, "symmetry_number": 8, "searched": {"relaxations by the learned potential": 264, "constitutions ranked by DFT": 4, "forms that DFT began to relax": 7}, "its_clusters_with_outer_waters": [{"hydrogen_bonds_given_to_the_outer_waters": 8, "hydrogen_bonds_taken_from_them": 1, "ωB97M-V_charge_on_them_e": 1.13, "B3LYP-D4_bonds_to_the_centre_Å": {"H₂O": [1.992, 2.002, 2.002, 2.007]}, "ωB97M-V_chemical_potential_less_that_with_no_outer_waters_kJ_per_mol": -177.4}, {"hydrogen_bonds_given_to_the_outer_waters": 8, "hydrogen_bonds_taken_from_them": 0, "ωB97M-V_charge_on_them_e": 1.13, "B3LYP-D4_bonds_to_the_centre_Å": {"H₂O": [1.994, 1.999, 1.999, 2.001]}, "ωB97M-V_chemical_potential_less_that_with_no_outer_waters_kJ_per_mol": -181.1}, {"hydrogen_bonds_given_to_the_outer_waters": 8, "hydrogen_bonds_taken_from_them": 1, "ωB97M-V_charge_on_them_e": 1.11, "B3LYP-D4_bonds_to_the_centre_Å": {"H₂O": [1.993, 2.0, 2.009, 2.01]}, "ωB97M-V_chemical_potential_less_that_with_no_outer_waters_kJ_per_mol": -176.1}]}, {"species": "Br⁻", "spin": "singlet", "ωB97M-V_most_negative_donor's_charge_e": -1.0, "ωB97M-V_levels_eV": {"highest filled": -8.432, "lowest empty": 1.622}, "ωB97M-V_dipole_D": 0.0, "ωB97M-V_SMD_solvation_energy_kJ_per_mol": -253.0, "CCSD_T1_diagnostic": 0.0053, "B3LYP-D4_zero_point_energy_kJ_per_mol": 0.0, "symmetry_number": 1, "its_clusters_with_outer_waters": [{"hydrogen_bonds_given_to_the_outer_waters": 0, "hydrogen_bonds_taken_from_them": 4, "ωB97M-V_charge_on_them_e": -0.25, "ωB97M-V_chemical_potential_less_that_with_no_outer_waters_kJ_per_mol": -22.8}, {"hydrogen_bonds_given_to_the_outer_waters": 0, "hydrogen_bonds_taken_from_them": 5, "ωB97M-V_charge_on_them_e": -0.27, "ωB97M-V_chemical_potential_less_that_with_no_outer_waters_kJ_per_mol": -19.4}, {"hydrogen_bonds_given_to_the_outer_waters": 0, "hydrogen_bonds_taken_from_them": 4, "ωB97M-V_charge_on_them_e": -0.24, "ωB97M-V_chemical_potential_less_that_with_no_outer_waters_kJ_per_mol": -23.0}]}, {"species": "[AuBr(H₂O)₃]²⁺", "spin": "singlet", "spins_tried": ["singlet"], "coordination_number": 4, "shape": "square planar", "opposite_each_other": ["Br and H₂O", "H₂O and H₂O"], "bonds_to_the_centre": [{"donor": "Br", "B3LYP-D4_lengths_Å": [2.414], "ωB97M-V_bond_orders": [0.69]}, {"donor": "H₂O", "B3LYP-D4_lengths_Å": [2.02, 2.023, 2.099], "ωB97M-V_bond_orders": [0.39, 0.39, 0.24]}], "ωB97M-V_charges_e": {"Au": 1.4, "Br": -0.27, "H₂O, on average": 0.29}, "most_positive_proton": {"on": "O", "ωB97M-V_charge_e": 0.48, "B3LYP-D4_bond_length_Å": 0.982}, "ωB97M-V_levels_eV": {"highest filled": -11.135, "lowest empty": -3.207}, "ωB97M-V_dipole_D": 15.88, "ωB97M-V_SMD_solvation_energy_kJ_per_mol": -1053.1, "CCSD_T1_diagnostic": 0.012, "B3LYP-D4_zero_point_energy_kJ_per_mol": 208.6, "symmetry_number": 2, "searched": {"relaxations by the learned potential": 264, "constitutions ranked by DFT": 3, "forms that DFT began to relax": 5}, "B3LYP-D4_harmonic_wavenumbers_cm⁻¹": "91 108 141 147 171 204 221 236 266 438 498 529 712 757 777 913 944 971 1596 1601 1602 3608 3620 3650 3678 3682 3721", "B3LYP-D4_atoms_Å": "Au 0.000 0.000 0.000; Br 2.145 -0.085 -1.104; O -0.398 -1.849 -0.711; O -1.829 0.099 1.025; O 0.465 1.852 0.667; H -2.413 0.790 0.652; H 0.101 2.553 0.084; H -0.202 -2.546 -0.048; H 0.090 2.011 1.560; H -1.347 -1.940 -0.942; H -2.330 -0.740 0.969", "its_clusters_with_outer_waters": [{"hydrogen_bonds_given_to_the_outer_waters": 6, "hydrogen_bonds_taken_from_them": 0, "ωB97M-V_charge_on_them_e": 0.82, "B3LYP-D4_bonds_to_the_centre_Å": {"Br": [2.427], "H₂O": [2.004, 2.005, 2.056]}, "ωB97M-V_chemical_potential_less_that_with_no_outer_waters_kJ_per_mol": -117.6}], "the_first_cluster's_B3LYP-D4_atoms_Å": "Au 0.000 0.000 0.000; Br 2.364 0.545 -0.050; O 0.469 -1.890 -0.479; O -2.025 -0.353 0.043; O -0.411 1.894 0.509; H -2.430 -0.541 -0.887; H -1.044 2.312 -0.200; H -0.009 -2.571 0.114; H -0.899 1.890 1.422; H 0.325 -2.105 -1.476; H -2.310 -1.076 0.690; O 0.224 -2.378 -2.962; H 0.834 -3.071 -3.262; H -0.700 -2.685 -3.201; O -0.586 -3.522 1.189; H -1.496 -3.213 1.423; H -0.639 -4.469 0.992; O -1.541 1.872 2.792; H -2.477 2.117 2.726; H -1.534 0.952 3.165; O 0.765 -2.029 3.162; H 1.448 -1.498 2.726; H 0.427 -2.635 2.468; O -3.060 -0.682 -2.257; H -4.028 -0.480 -2.206; H -2.646 0.058 -2.774; O -1.494 -0.670 3.753; H -0.617 -1.118 3.604; H -1.679 -0.752 4.701; O -5.725 -0.132 -2.120; H -6.271 -0.929 -2.031; H -5.961 0.413 -1.351; O -2.304 -2.981 -3.502; H -2.684 -2.187 -3.047; H -2.628 -3.744 -2.999; O -1.723 1.344 -3.444; H -2.032 1.703 -4.289; H -0.814 0.971 -3.613; O 0.700 0.233 -3.748; H 0.575 -0.722 -3.541; H 1.034 0.257 -4.657; O -1.892 2.945 -1.268; H -2.825 2.931 -1.004; H -1.842 2.388 -2.090; O -2.755 -2.088 1.849; H -3.701 -2.271 1.952; H -2.455 -1.606 2.665"}], "run_times": ["a search by a learned potential (OrbMol-v2, with a cheap continuum), with single points by B3LYP-D4 in C-PCM water in PySCF, 3 runs (3 to 13 atoms): 18 to 87 s each on 8 vCPUs (AMD EPYC, Intel Xeon).", "relaxation of the likeliest forms by B3LYP-D4 in C-PCM water, in PySCF, 3 runs (3 to 13 atoms): 17 to 618 s each on 4 vCPUs (AMD EPYC).", "a search by a learned potential (OrbMol-v2, with a cheap continuum), with single points and forces by B3LYP-D4 in C-PCM water in PySCF, 2 runs (11 to 16 atoms): 75 to 85 s each on 8 vCPUs (AMD EPYC, Intel Xeon).", "relaxation of the likeliest forms by B3LYP-D4 in C-PCM water, in PySCF (16 atoms): 182 s on 8 vCPUs (AMD EPYC).", "vibrations by B3LYP-D4 in C-PCM water, in PySCF, 3 runs (3 to 13 atoms): 5 to 308 s each on 4 vCPUs (AMD EPYC).", "def2-TZVPD single points in PySCF, in four functionals in SMD water, and in ωB97M-V also in C-PCM and a vacuum, 8 runs (1 to 13 atoms): 11 to 350 s each on 4 vCPUs (AMD EPYC, Intel Xeon).", "a search of outer waters by a learned potential (OrbMol-v2, with a cheap continuum), 7 runs (37 to 49 atoms): 426 to 947 s each on 32 vCPUs (AMD EPYC, Intel Xeon).", "relaxation with outer waters by B3LYP-D4 in C-PCM water, in PySCF, 7 runs (37 to 49 atoms): 309 to 935 s each on 16 vCPUs (AMD EPYC, Intel Xeon).", "vibrations with outer waters by B3LYP-D4 in C-PCM water, in PySCF, 11 runs (37 to 49 atoms): 790 to 1,583 s each on 32 vCPUs (AMD EPYC, Intel Xeon).", "def2-TZVPD single points in PySCF, in three functionals in SMD water, 4 runs (47 to 49 atoms): 1,014 to 1,181 s each on 16 vCPUs (AMD EPYC).", "single point by B3LYP-D4 in C-PCM water, in PySCF (1 atoms): 13 s on 4 vCPUs (AMD EPYC).", "def2-TZVPD single points in PySCF, in three functionals in SMD water, 3 runs (37 atoms): 606 to 923 s each on 8 vCPUs (AMD EPYC)."]}